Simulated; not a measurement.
{"formula": "Sc3Ge2", "space_group": "R-3", "property": "relaxed structure and formation energy", "method": {"name": "r²SCAN", "program": "dft", "known_error": "On alloys and other crystals with few anions or none in our tests, it missed measured formation enthalpies by 0.05 eV per atom and volumes by 1.5% on average. Its competing phases and elements may have used any of our builds. Put on one zero, their energies agreed within 0.13 meV per atom in nine of ten, but about one magnetic run in fifty ended in another state."}, "notes": ["A learned potential took the relaxation's first steps, and DFT finished it. No distortion of lower symmetry was looked for, except any that an order of spins or orbitals brings, so the crystal may be unstable against one.", "The hull is built from a list of measured and predicted phases of these elements, in the same method. Most of those were relaxed by a learned potential and then loosely by DFT, which in a few left the potential's cell as it was.", "In our tests the cohesive energies of 22 transition metals missed by 0.4 eV per atom on average, and a compound carries its elements' errors in proportion.", "The states at the Fermi level are averaged over about 0.1 eV.", "A label such as Sc1 counts that element's sites, in the structure's order.", "The formation energy is relative to hcp Sc (ferromagnetic in r²SCAN, unlike the real metal; the moments lower that metal by about 40 meV per Sc atom) and diamond Ge.", "Our list of phases has no other structure of this formula, so none was compared."], "structure": {"cell": {"a": 8.046, "c": 16.791}, "sites": [["Sc", "3a", 0, 0, 0], ["Sc", "6c", 0, 0, 0.1808], ["Sc", "18f", 0.0011, 0.2581, 0.4129], ["Ge", "18f", 0.0116, 0.3925, 0.579]], "relaxed_in": "r²SCAN", "before_relaxation": {"source": "a calculated one from the Open Quantum Materials Database", "space_group": "R-3", "cell": {"a": 8.078, "c": 16.666}, "sites": [["Sc", "3a", 0, 0, 0], ["Sc", "6c", 0, 0, 0.1827], ["Sc", "18f", 0.0015, 0.2563, 0.4121], ["Ge", "18f", 0.0137, 0.3944, 0.5779]]}}, "values": {"formation_energy_eV_per_atom": -0.848, "energy_above_hull_meV_per_atom": 76, "cohesive_energy_eV_per_atom": 4.82, "band_gap_eV": 0.0, "states_at_fermi_level_per_eV_per_atom": 0.58, "unenhanced_sommerfeld_coefficient_mJ_per_K2_per_mol_of_atoms": 1.37, "density_g_per_cm3": 4.45, "volume_Å3_per_atom": 20.92, "magnetic_order": "none", "dimensions_of_bonding": 3, "is_polar": false, "nearest_neighbours_Å": {"Sc–Ge": 2.7}, "neighbours": {"Sc1": "6 Ge at 2.83 Å and 8 Sc (2 at 3.04 and 6 at 3.32 Å)", "Sc2": "6 Ge (3 at 2.79 and 3 at 2.88 Å) and 7 Sc (1 at 3.04, 3 at 3.27 and 3 at 3.48 Å)", "Sc3": "5 Ge at 2.70 to 2.98 Å and 8 Sc at 3.27 to 3.59 Å", "Ge": "8 Sc at 2.70 to 2.98 Å"}, "shortest_distances_of_other_pairs_Å": {"Ge–Ge": 3.22}, "lowest_mixture_of_other_formulas": [{"formula": "Sc5Ge3", "space_group": "P6_3/mcm", "share_of_atoms": 0.533, "formation_energy_eV_per_atom": -0.919, "structure_is_from": "the Materials Project"}, {"formula": "Sc4Ge3", "space_group": "I-43d", "share_of_atoms": 0.467, "formation_energy_eV_per_atom": -0.928, "structure_is_from": "OQMD"}], "energy_above_that_mixture_meV_per_atom": 76}, "notes_on_the_results": {"notes": ["No lower state came from starting with parallel or opposed spins."]}, "run_times": {"relaxation_and_ground_state": ["The learned potential PET-MAD, first guess at the structure, which DFT may not use (15 atoms): 16 s on 4 vCPUs (AMD EPYC).", "r²SCAN single point, 2 runs (15 atoms): 13 s (5×5×5 k-mesh, light settings) and 62 s (50 k-points, spin-polarised) on 4 vCPUs (AMD EPYC).", "r²SCAN single point, 9 runs (15 atoms): from 10 s to 24 s (both of those: 5×5×5 k-mesh, spin-polarised, light settings) on 16 vCPUs (AMD EPYC), summing to 2.3 min.", "r²SCAN relaxation (15 atoms, 5×5×5 k-mesh, 5 steps): 12 s on 16 vCPUs (AMD EPYC).", "r²SCAN single point with band energies (15 atoms, 162 k-points, bands at 112 k-points): 17 s on 16 vCPUs (AMD EPYC).", "Together these used 50 vCPU-minutes."]}}